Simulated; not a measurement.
{"formula": "La8RuIr5", "space_group": "I-4", "property": "Bader charges", "method": {"name": "r²SCAN, with Bader's analysis of the density", "program": "our DFT code", "known_error": "In our tests on over 100 crystals, our DFT code's and VASP's mean charges of an element differed by 0.01 e in the median, and by about 0.3 e at most, in perchlorates, where our DFT code's match a calculation with all the electrons."}, "notes": ["A Bader charge is not an oxidation state: in a salt it's usually smaller, and in an alloy it also counts how the atoms share the space.", "Our own script averages the atoms' charges, and gives any maximum of the density on a bond between two like atoms of a non-metal or metalloid to those atoms.", "Electrons between the atoms, as in an electride, count as an atom's unless the density has a maximum there.", "The values leave out spin–orbit coupling."], "structure": {"cell": {"a": 8.949, "c": 9.025}, "sites": [["La", "8g", 0.0534, 0.3032, 0.9347], ["La", "8g", 0.0596, 0.1935, 0.3208], ["Ru", "2a", 0, 0, 0], ["Ir", "2c", 0, 0.5, 0.25], ["Ir", "8g", 0.1232, 0.2476, 0.6275]], "relaxed_in": "r²SCAN", "starting_structure": "a calculated one from the Alexandria database"}, "values": {"mean_charges_e": {"La": 1.31, "Ru": -1.63, "Ir": -1.78}, "mean_basin_volumes_Å3": {"La": 22.3, "Ru": 29.1, "Ir": 30.8}}, "ground_state": {"method": "r²SCAN", "program": "our DFT code", "energy_above_hull_meV_per_atom": 24, "magnetic_order": "none"}, "run_times": {"this_property": ["Our DFT code, r²SCAN single point with Bader charges (14 atoms, 256 k-points): 25 s on 16 vCPUs (AMD EPYC)."]}}